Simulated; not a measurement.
{"formula": "Ca3Hf3WN8", "space_group": "R-3m", "property": "spin–orbit splittings at the band edges", "method": {"name": "r²SCAN with spin–orbit coupling", "program": "dft", "known_error": "In our tests on 11 semiconductors with no atom heavier than tellurium, r²SCAN's split-off energies were typically 5% under the measured ones (in Carrier and Wei, arXiv:cond-mat/0403409), while its gaps are usually too narrow, and its spin splittings have had only one test against measurement (Sakano et al., arXiv:1205.3005)."}, "notes": ["The bands, and so the gap, were made self-consistent with spin–orbit coupling, with no atom moved.", "The crystal has an inversion, which with time reversal keeps every level twofold, so no band's spins are split."], "values": {"r²SCAN_gap_without_the_coupling_eV": 0.77, "r²SCAN_gap_with_the_coupling_eV": 0.72, "valence_top_at": "Γ", "conduction_bottom_at": "Γ", "valence_spin_splitting_meV": 0, "valence_spin_splitting_coefficient_α_eV_Å": 0, "conduction_spin_splitting_meV": 0, "conduction_spin_splitting_coefficient_α_eV_Å": 0}, "structure": {"cell": {"a": 6.41, "c": 16.836}, "sites": [["Ca", "9d", 0.5, 0, 0.5], ["Hf", "9e", 0.5, 0, 0], ["W", "3a", 0, 0, 0], ["N", "6c", 0, 0, 0.2627], ["N", "18h", 0.1557, 0.8443, 0.0663]], "relaxed_in": "r²SCAN", "starting_structure": "a calculated one from the Alexandria database"}, "ground_state": {"method": "r²SCAN", "program": "dft", "energy_above_hull_meV_per_atom": 51, "magnetic_order": "none"}, "notes_on_the_results": {"notes": ["Without the coupling, neither edge is a threefold level that lies clear of the other bands, so no split-off energy is given.", "The remaining notes are on the crystal's structure and ground state.", "At its size, the gap in r²SCAN is typically 20 to 40% too narrow, by our tests, and can be under half the real one."]}, "run_times": {"this_property": ["r²SCAN+SOC single point with band energies (15 atoms, 108 k-points, with a search for the band edges over many further k-points): 16 s on 16 vCPUs (AMD EPYC)."]}}